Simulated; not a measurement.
{"formula": "KSbCl6", "space_group": "C2/c", "property": "spin–orbit splittings at the band edges", "method": {"name": "r²SCAN with spin–orbit coupling", "program": "dft", "known_error": "In our tests on 11 semiconductors with no atom heavier than tellurium, r²SCAN's split-off energies were typically 5% under the measured ones (in Carrier and Wei, arXiv:cond-mat/0403409), while its gaps are usually too narrow, and its spin splittings have had only one test against measurement (Sakano et al., arXiv:1205.3005)."}, "notes": ["The bands, and so the gap, were made self-consistent with spin–orbit coupling, with no atom moved.", "The crystal has an inversion, which with time reversal keeps every level twofold, so no band's spins are split.", "Coordinates of k are in the reciprocal axes of the conventional cell.", "The remaining notes are on the crystal's structure and ground state.", "The gap of a halide in r²SCAN+rVV10 is typically 25 to 35% too narrow, by our tests."], "caution": "The crystal's structure or ground state is in some doubt; see the notes after the results.", "structure": {"cell": {"a": 9.74, "b": 9.008, "c": 10.451, "beta": 90.98}, "sites": [["K", "4e", 0, 0.5242, 0.25], ["Sb", "4c", 0.25, 0.25, 0], ["Cl", "8f", 0.0188, 0.1922, 0.9422], ["Cl", "8f", 0.1962, 0.2286, 0.2223], ["Cl", "8f", 0.1938, 0.4906, 0.5025]], "relaxed_in": "r²SCAN+rVV10", "starting_structure": "a calculated one from the Alexandria database"}, "values": {"r²SCAN_gap_without_the_coupling_eV": 2.4, "r²SCAN_gap_with_the_coupling_eV": 2.4, "valence_top_at": "near k = (0.5, 0.5, −0.42)", "conduction_bottom_at": "Γ", "valence_spin_splitting_meV": 0, "valence_spin_splitting_coefficient_α_eV_Å": 0, "conduction_spin_splitting_meV": 0, "conduction_spin_splitting_coefficient_α_eV_Å": 0}, "ground_state": {"method": "r²SCAN+rVV10", "program": "dft", "energy_above_hull_meV_per_atom": 0, "magnetic_order": "none"}, "notes_on_the_results": {"notes": ["Without the coupling, neither edge is a threefold level that lies clear of the other bands, so no split-off energy is given.", "The remaining notes are on the crystal's structure and ground state.", "The crystal's relaxation moved far from the starting structure."]}, "run_times": {"this_property": ["r²SCAN single point (16 atoms, 24 k-points): 11 s on 4 vCPUs (Intel Xeon).", "r²SCAN single point (16 atoms, 96 k-points): 7 s on 16 vCPUs (AMD EPYC).", "r²SCAN single point with band energies (16 atoms, 24 k-points, bands at 42 k-points): 13 s on 16 vCPUs (Intel Xeon).", "r²SCAN single point with band energies (16 atoms, 24 k-points, bands at 21 k-points): 35 s on 4 vCPUs (Intel Xeon).", "r²SCAN+SOC single point with band energies (16 atoms, 24 k-points, with a search for the band edges over many further k-points): 15 s on 16 vCPUs (AMD EPYC).", "Together these used 12 vCPU-minutes."]}}